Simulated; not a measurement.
{"formula": "La2S3", "space_group": "Pnma", "property": "Seebeck coefficient against doping and temperature", "of": {"carriers": "electrons"}, "method": {"name": "Boltzmann equation at a constant relaxation time, on r²SCAN's bands with spin–orbit coupling and without rVV10", "program": "The DFT code and BoltzTraP2 26.3.1", "known_error": "In our only tests with gaps over 1 eV in r²SCAN, on three oxides and TiCoSb, whose gaps reach 2.2 eV, it fell short of all 14 measured coefficients, typically by a third. Our checks add no k-points between the lines that a note describes, so a value can occasionally be off by several times what they show, above all where many bands cross near an edge, as in a supercell."}, "notes": ["Each mass is that of one parabolic band with as many electrons and the same conductivity or Seebeck coefficient.", "The values without an axis are for grains of all orientations side by side.", "While one sign of carrier conducts, the coefficient depends on how the relaxation time changes with energy, and not on its length. The second set of values has scattering in proportion to the density of states, which in doped crystals missed measurements by more, nearly always falling short, and sometimes had the wrong sign.", "The highest power factor is sought among the dopings of 10¹⁷ to 10²¹ per cm³ that give the coefficient the carriers' own sign, and leave the Fermi level within 0.5 eV of the gap.", "Doping only moves the Fermi level in the static crystal's bands, which is crude at 10²¹ per cm³. Phonon drag and polarons are left out, and whether the crystal can be so doped or so heated isn't calculated.", "The remaining notes are on the crystal's structure and ground state.", "The gap in r²SCAN+rVV10 is typically 20 to 30% too narrow, by our tests."], "caution": "Some of these results are doubtful; see the notes after them.", "values": {"net_doping_per_cm3": [1e+18, 1e+19, 1e+20, 1e+21], "seebeck_coefficient_microvolt_per_K": {"300 K": [-402, -212, -69, null], "600 K": [-493, -298, -124, null], "900 K": [-546, -350, -166, null]}, "seebeck_coefficient_with_scattering_by_density_of_states_microvolt_per_K": {"300 K": [-356, -170, -42, null], "600 K": [-443, -249, -83, null], "900 K": [-494, -298, -117, null]}, "seebeck_coefficient_by_axis_microvolt_per_K": {"a": {"300 K": [-403, -212, -69, null], "600 K": [-494, -299, -126, null], "900 K": [-547, -352, -168, null]}, "b": {"300 K": [-404, -213, -70, null], "600 K": [-496, -301, -128, null], "900 K": [-551, -355, -172, null]}, "c": {"300 K": [-401, -210, -67, null], "600 K": [-490, -294, -120, null], "900 K": [-539, -344, -158, null]}}, "conductivity_over_relaxation_time_1e18_per_ohm_m_s": {"300 K": [0.056, 0.55, 5.2, null], "600 K": [0.053, 0.53, 5.0, null], "900 K": [0.05, 0.5, 4.8, null]}, "conductivity_over_relaxation_time_by_axis_1e18_per_ohm_m_s": {"a": {"300 K": [0.055, 0.55, 5.2, null], "600 K": [0.053, 0.53, 5.0, null], "900 K": [0.051, 0.5, 4.8, null]}, "b": {"300 K": [0.054, 0.53, 5.1, null], "600 K": [0.052, 0.52, 5.0, null], "900 K": [0.05, 0.5, 4.9, null]}, "c": {"300 K": [0.058, 0.57, 5.2, null], "600 K": [0.054, 0.54, 5.0, null], "900 K": [0.05, 0.5, 4.6, null]}}, "undoped_seebeck_coefficient_microvolt_per_K": {"600 K": -580, "900 K": -440}, "undoped_seebeck_coefficient_with_scattering_by_density_of_states_microvolt_per_K": {"600 K": -1053, "900 K": -724}, "undoped_seebeck_coefficient_by_axis_microvolt_per_K": {"a": {"600 K": -514, "900 K": -382}, "b": {"600 K": -701, "900 K": -509}, "c": {"600 K": -538, "900 K": -436}}, "undoped_conductivity_over_relaxation_time_1e18_per_ohm_m_s": {"600 K": 2.2e-05, "900 K": 0.0028}, "undoped_conductivity_over_relaxation_time_by_axis_1e18_per_ohm_m_s": {"a": {"600 K": 2.3e-05, "900 K": 0.0029}, "b": {"600 K": 2.1e-05, "900 K": 0.0026}, "c": {"600 K": 2.3e-05, "900 K": 0.0028}}, "undoped_carriers_of_each_sign_per_cm3": {"600 K": 320000000000000.0, "900 K": 4.4e+16}, "fermi_level_above_the_conduction_band_bottom_eV": {"300 K": [-0.05, 0.01, 0.15, null], "600 K": [-0.17, -0.04, 0.13, null], "900 K": [-0.3, -0.12, 0.1, null]}, "conductivity_mass_in_electron_masses": {"300 K": [0.51, 0.51, 0.55, null], "600 K": [0.53, 0.53, 0.56, null], "900 K": [0.56, 0.56, 0.59, null]}, "seebeck_mass_in_electron_masses": {"300 K": [0.49, 0.49, 0.51, null], "600 K": [0.5, 0.5, 0.51, null], "900 K": [0.51, 0.51, 0.51, null]}, "highest_power_factor_over_relaxation_time_1e10_W_per_m_K2_s": {"300 K": 2.9, "600 K": 7.8, "900 K": 13}, "doping_at_that_power_factor_per_cm3": {"300 K": 3e+19, "600 K": 8e+19, "900 K": 1e+20}, "seebeck_coefficient_at_that_power_factor_microvolt_per_K": {"300 K": -129, "600 K": -137, "900 K": -145}, "gap_of_these_bands_eV": 1.28}, "structure": {"cell": {"a": 7.587, "b": 4.15, "c": 15.844}, "sites": [["La", "4c", 0.145, 0.25, 0.2045], ["La", "4c", 0.2645, 0.25, 0.9558], ["S", "4c", 0.0103, 0.25, 0.3903], ["S", "4c", 0.1462, 0.25, 0.7802], ["S", "4c", 0.3714, 0.25, 0.567]], "relaxed_in": "r²SCAN+rVV10", "starting_structure": "a measured one from the Crystallography Open Database"}, "ground_state": {"method": "r²SCAN+rVV10", "program": "dft", "energy_above_hull_meV_per_atom": 0, "magnetic_order": "none"}, "notes_on_the_results": {"notes": ["The bands have a gap of 1.28 eV, against a gap of 1.31 eV without spin–orbit coupling. r²SCAN puts empty f bands too low and filled ones too high, so these results would be unreliable if the narrow f bands of La lay near a band edge, which this calculation doesn't tell.", "The sums count the calculated bands' states within 1.2 eV of the band edges, with BoltzTraP2's limit on the Fermi function's argument (fd._FD_XMAX) set to 60. For the second set, our script finds the mean squared velocity at each energy in bins of 0.005 meV, on up to eight randomly shifted k-meshes.", "BoltzTraP2 interpolated the bands from 549 k-points that symmetry leaves distinct, and misses further points near the edges by about 4 meV. The crystal's lattice planes lie up to 15.8 Å apart, so each k-point near a band edge was put on a line of 16 across the zone, at right angles to those planes. As a check, the sums were repeated with lines of half as many, and with a Fourier series that is smoother from one line to the next, each time with other random shifts. That changes the given tables of Seebeck coefficients and conductivities by 3% or less, with a coefficient's size taken as at least 86 μV/K and at most 500.", "The undoped values hang on the gap, and the coefficient above all on the assumption that electrons and holes have the same relaxation time. At 600 and 900 K they hold only for a perfect crystal, since a real one's defects can outnumber so few carriers. At 300 K so few carriers cross the gap that they aren't given.", "A null Seebeck coefficient at one doping is where the Fermi level would lie over 0.5 eV beyond the gap, which wasn't calculated.", "The remaining notes are on the crystal's structure and ground state.", "Learned potentials relaxed some other structures of this formula and put them higher, and DFT didn't calculate them, so one may still be lower."]}, "run_times": {"this_property": ["r²SCAN single point, 2 runs (20 atoms): 29 s (24 k-points) and 52 s (80 k-points) on 4 vCPUs (AMD EPYC).", "r²SCAN single point with band energies (20 atoms, 24 k-points, bands at 44 k-points): 15 s on 16 vCPUs (AMD EPYC).", "r²SCAN single point with band energies (20 atoms, 24 k-points, bands at 4 k-points): 21 s on 4 vCPUs (AMD EPYC).", "r²SCAN+SOC single point with band energies, 5 runs (20 atoms, 24 k-points): from 42 s (bands at 24 k-points) to 2.8 min (bands at 197 k-points) on 16 vCPUs, summing to 9.3 min.", "BoltzTraP2, band interpolation and Boltzmann transport, 3 runs (20 atoms, 16 bands): from 14 s (291 irreducible k-points) to 23 s (549 irreducible k-points) on 4 vCPUs (AMD EPYC), summing to 54 s.", "Together these used 2.7 vCPU-hours."]}}